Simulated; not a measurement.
{"formula": "Ni2PtSb6", "space_group": "P-31m", "property": "plasma frequency and Fermi velocity", "method": {"name": "r²SCAN", "program": "The DFT code and BoltzTraP2 26.3.1", "known_error": "In our tests on 28 metals, its plasma frequencies missed the measured ones by 13% in the median and were mostly too high, most of all in the magnets Fe and FeSn, at 1.7 and 2.6 times the measured."}, "notes": ["BoltzTraP2 interpolated the bands from 368 irreducible k-points. The sums over the Fermi surface are at 300 K, without spin–orbit coupling. The plasma frequency is Drude's, unscreened. All electrons are taken to have one mean free path λ, which isn't calculated. Correlations that make electrons heavier are left out."], "values": {"plasma_frequency_eV": 3.17, "rms_fermi_velocity_1e5_m_per_s": 5.79, "resistivity_times_mean_free_path_1e-16_ohm_m2": 29.8, "lowest_plasma_frequency_eV": 2.45, "highest_plasma_frequency_eV": 4.25, "resistivity_times_mean_free_path_along_best_axis_1e-16_ohm_m2": 17.9, "resistivity_times_mean_free_path_along_worst_axis_1e-16_ohm_m2": 44.6}, "structure": {"cell": {"a": 6.673, "c": 5.148}, "sites": [["Ni", "2c", "1/3", "2/3", 0], ["Pt", "1b", 0, 0, 0.5], ["Sb", "6k", 0.3617, 0, 0.2635]], "relaxed_in": "r²SCAN", "starting_structure": "a calculated one from the Alexandria database"}, "ground_state": {"method": "r²SCAN", "program": "dft", "energy_above_hull_meV_per_atom": 40, "magnetic_order": "none"}, "notes_on_the_results": {"notes": ["The plasma frequency is 2.45 eV in the ab plane and 4.25 along c, with a root mean square of 3.17. On their own k-mesh, these sums have 0.25 states per eV and atom at the Fermi level.", "The resistivity times λ is 44.6 × 10⁻¹⁶ Ω m² in the ab plane and 17.9 along c, with a harmonic mean of 29.8."]}, "run_times": {"this_property": ["r²SCAN single point with band energies (9 atoms, 288 k-points, bands at 56 k-points): 21 s on 4 vCPUs (AMD EPYC).", "r²SCAN single point with band energies, 4 runs (9 atoms, 288 k-points): from 11 s (bands at 146 k-points) to 16 s (bands at 320 k-points) on 16 vCPUs (AMD EPYC), summing to 55 s.", "BoltzTraP2, band interpolation and Boltzmann transport, 3 runs (9 atoms): from 3 s (5 bands, 56 irreducible k-points) to 7 s (6 bands, 368 irreducible k-points) on 4 vCPUs (AMD EPYC), summing to 14 s.", "Together these used 17 vCPU-minutes."]}}